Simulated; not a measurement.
{"formula": "Cs4Ag3CaF12", "space_group": "Im-3m", "property": "orbital make-up of the electronic states", "method": {"name": "r²SCAN, with Löwdin's projections of the states", "program": "our DFT code", "known_error": "In our tests on 61 crystals, our DFT code and VASP agreed within 0.05 eV on a centre and 1 point on a share nine times in ten, but another choice of orbitals often changes a share by 10 to 60% of itself, and typically moves a centre by 0.1 eV, or by 0.3 for an early metal's d and 0.7 for a metal's p."}, "notes": ["Our DFT code projects the states on free atoms' orbitals, made orthogonal by Löwdin's method, and our own script averages over energy, so counts and shares are approximate.", "A shell's centre is the mean energy of the middle 80% of its filled states, over all its element's atoms, and its marks are the means around their 10% and 90% points. Its count includes its share of the bonds, so a formally empty shell has one too.", "What a shell has below the lowest energy that is counted, as in the 2s bands of N, O and F, is left out, so its count can be short.", "Energies are from the Fermi level, and states are counted down to −12 eV, or −17 for Cs 5p. A shell may have gaps between its marks, so its centre is a mean and needn't be a level. Weight in a distant band can pull a mark far out, and the centre too.", "Densities of states are of both spins, and are converged to about 5%, except beside narrow peaks and in dips. Those at the Fermi level are averaged over about 0.1 eV, so beside a steep edge they take in its tail.", "The empty d shell of Cs isn't projected on, though those of Ca, Sr and Ba are. So the other atoms' figures take in part of that weight, and can read up to about a fifth higher than they would beside one of those three.", "The rest of the states lies in shells that aren't named, such as most elements' outer s, or in no orbital, as between the atoms. Most metals' empty p shells aren't projected on, so their neighbours' counts and shares take in part of that weight.", "The empty d shell of Ca is projected on for the shares, and not for the counts.", "The d shell of Ca is wide enough to take in part of the neighbours' states, so its weight at the Fermi level can be too high.", "These states are calculated without spin–orbit coupling, which would split Cs 5p.", "The remaining notes are on the crystal's structure and ground state.", "Without a U, r²SCAN can turn an insulating oxide or halide with moments into a metal.", "r²SCAN can give a metal moments that are too large, or that the real one lacks, and can choose the wrong order."], "caution": "The crystal's structure or ground state is in some doubt; see the notes after the results.", "values": {"filled_shells": {"Cs 5p": {"electrons_per_atom": 5.9, "centre_eV": -6.29, "lower_mark_eV": -6.6, "upper_mark_eV": -4.7}, "Ag 4d": {"electrons_per_atom": 9.4, "centre_eV": -2.73, "lower_mark_eV": -5.0, "upper_mark_eV": -0.9}, "F 2p": {"electrons_per_atom": 5.7, "centre_eV": -3.15, "lower_mark_eV": -5.0, "upper_mark_eV": -1.8}}, "states_at_the_fermi_level_per_eV_per_atom": 0.13, "mean_states_per_eV_per_atom_in_ranges_from_the_fermi_level": {"−1.5 to 0 eV": 0.34, "−0.3 to 0 eV": 0.32, "0 to 0.3 eV": 0.16, "0 to 1.5 eV": 0.1}, "shares_at_the_fermi_level_percent": {"Ag 4d": 57, "F 2p": 41, "the rest": 2}, "states_at_the_fermi_level_per_eV_per_atom_of_its_element": {"Ag 4d": 0.5, "Ca 3d": 0.01, "F 2p": 0.09}}, "structure": {"cell": {"a": 8.91}, "sites": [["Cs", "8c", 0.25, 0.25, 0.25], ["Ag", "6b", 0, 0.5, 0.5], ["Ca", "2a", 0, 0, 0], ["F", "12d", 0.25, 0, 0.5], ["F", "12e", 0.2517, 0, 0]], "relaxed_in": "r²SCAN", "starting_structure": "a calculated one from the Alexandria database"}, "ground_state": {"method": "r²SCAN", "program": "our DFT code", "energy_above_hull_meV_per_atom": 30, "magnetic_order": "antiferromagnetic"}, "notes_on_the_results": {"notes": ["Within 1.5 eV of the Fermi level the density of states, per eV and atom and averaged over about 0.1 eV, is highest (1.50) at the lower end of that range. Within 1.5 eV of the Fermi level it is lowest (0.000) at the upper end of that range.", "The remaining notes are on the crystal's structure and ground state.", "In its magnetic order, a distortion strains the crystal by up to 1.8% and shifts atoms by up to 0.07 Å, which is averaged out in the structure that is given.", "The ground state's Fermi level lies about 0.8 eV below a gap of about 3.8 eV, with 6 holes between them for every 40 atoms."]}, "run_times": {"this_property": ["Our DFT code, r²SCAN single point with density of states, 2 runs (40 atoms, 75 k-points, 486-point k-mesh for the density of states, spin-polarised): 4.0 to 7.3 min each on 16 vCPUs (Intel Xeon).", "Of these, the runs added for the analysis of the shells (methods run: r²SCAN) used 2.0 vCPU-hours.", "Of these, the runs added for the analysis of the Fermi level (methods run: r²SCAN) used 63 vCPU-minutes.", "A calculation may also rest on runs that weren't added for it."]}}